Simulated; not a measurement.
{"formula": "SrPdGaGe2", "space_group": "I-4m2", "property": "optical response and colour of a metal", "method": {"name": "r²SCAN", "program": "dft", "known_error": "In our tests on 21 metals, its reflectance near 633 nm missed the measured one by 4 percentage points in the median, but by 19 to 28 in copper, TiN and AuAl₂, and in an earlier test by 38 in VN."}, "notes": ["The spectrum is that of independent particles, without local fields or spin–orbit coupling. The free electrons' damping isn't calculated, but taken as 0.1 eV. The transitions between bands are smeared by 0.1 eV, and their lifetimes, which would smooth peaks and dips, are left out.", "A reflectance is a flat surface's at normal incidence, and the colour is that of its mirror reflection in daylight. They and ε are means over polarisations. The film is free-standing and has that mean ε, and the sunlight is AM1.5G. The sphere is far smaller than the wavelength, and a value for a range is a mean over photon energy.", "The lowest plasmon is taken as the first energy at which ε₁ rises through zero with an ε₂ under 2, or under 5 if that zero is sharp. The strongest peak of energy loss can lie far higher. Over 8 eV ε₁ often grazes zero, so the plasmon can be many eV wide, and another zero could have counted. Its energy hasn't been tested against measurement."], "values": {"unscreened_plasma_energy_of_free_electrons_eV": 4.24, "least_unscreened_plasma_energy_over_polarisations_eV": 3.6, "polarisation_of_plasmon_and_onset": "across c", "lowest_plasmon_eV": 14.05, "interband_onset_eV": null, "reflectance_percent": {"450 nm": 53, "550 nm": 55, "633 nm": 53, "650 nm": 53}, "permittivity_at_633_nm": {"ε1": 1.2, "ε2": 20}, "interband_ε2": {"0.5 eV": 30, "0.75 eV": 33, "1 eV": 30, "1.25 eV": 16, "1.5 eV": 26, "2 eV": 19, "3 eV": 13, "5 eV": 7.9}, "colour_CIELAB": {"L*": 78, "a*": -1, "b*": 2, "C*": 2}, "sunlight_absorbed_by_an_opaque_piece_percent": 44, "daylight_through_a_10_nm_film_percent": 23, "width_of_hyperbolic_range_eV": 0.0, "absorption_of_a_small_sphere_in_water_um2_per_um3": {"400 to 700 nm": 15, "700 to 1350 nm": 6.1}, "mean_interband_ε2_from_800_to_2500_nm": 28}, "structure": {"cell": {"a": 4.326, "c": 10.768}, "sites": [["Sr", "2a", 0, 0, 0], ["Pd", "2c", 0, 0.5, 0.25], ["Ga", "2d", 0, 0.5, 0.75], ["Ge", "4e", 0, 0, 0.3807]], "relaxed_in": "r²SCAN", "starting_structure": "a calculated one from the Alexandria database"}, "ground_state": {"method": "r²SCAN", "program": "dft", "energy_above_hull_meV_per_atom": 33, "magnetic_order": "none"}, "notes_on_the_results": {"notes": ["The free electrons' plasma energy is 4.24 eV (4.5 across c and 3.6 along c). The plasmon is given for light polarised across c, where the crystal conducts best. That polarisation's ε₁ first rises through zero at 1.29 eV, but with an ε₂ of 14 that is too damped to count as a plasmon. The lowest zero that is sharp, or has little loss, is the plasmon at 14.05 eV.", "Up to 8 eV, the mean ε₂ of the transitions between bands has local peaks of 33 at 0.8 eV and 26 at 1.5 eV. For light polarised across c, the ε₂ of the transitions between bands is already over 1 at 0.3 eV, the lowest energy that is looked at, so no onset is given. A clear window, in which it stays under 1 just above the plasmon, is looked for only where the plasmon lies under 5 eV.", "At 633 nm, by axis, ε is 6.3 + 17i across c and −9.1 + 24i along c. Depending on the polarisation, it reflects 47% across c and 65% along c, a contrast of 18 points.", "Between 0.5 and 5 eV, a small sphere of it in water absorbs with its most prominent peak at 1.24 eV, where its cross-section for each volume is 7.5 μm² per μm³ and ε is −2.5 + 14i for the polarisation that absorbs most. By 5 eV that cross-section has risen further, to 65. The sphere's plasmon needs ε₁ near −3.5 and a small ε₂.", "From 1.55 eV to 2.73 eV, ε₁ is negative for one polarisation and positive for another, and that is the widest of several such stretches. But to count as hyperbolic it has to be larger in size than ε₂ in both, and no such range is 0.05 eV wide. Within that stretch it comes nearest at 2.00 eV, where ε is 6.5 + 18i across c and −8.7 + 23i along c."]}, "run_times": {"this_property": ["r²SCAN single point with independent-particle optics (5 atoms, 576 k-points, 75 bands, k·p interpolation between the k-points): 49 s on 4 vCPUs (AMD EPYC)."]}}